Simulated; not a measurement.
{"formula": "TiSnO4", "space_group": "I-4m2", "property": "lattice thermal conductivity", "of": {"temperature_K": 600}, "method": {"name": "the phonons' Boltzmann equation with three-phonon, four-phonon and isotope scattering, and wave-like tunnelling between branches, on forces from r²SCAN", "program": "The DFT code, phono3py 4.13 and FourPhonon 1.3, with our own scripts for the force constants", "known_error": "In our test of r²SCAN near 300 K on 7 crystals with such strongly damped phonons, it was typically a factor of 1.4 from the measured value, and mostly too low."}, "notes": ["The crystal is taken as perfectly ordered, and any mixing of its elements on one kind of site, as in a solid solution, would usually lower the conductivity, and greatly if their masses differ widely.", "The conductivity is a mean over directions, for the perfect lattice as it is at 0 K, whether or not that survives to this temperature.", "The force constants were fitted to the forces in 156 randomly displaced supercells, with Born charges found by perturbation theory with r²SCAN.", "The strongest bonds set the cubic forces' share, which says little of a loosely held atom.", "The carriers' medians are weighted by the heat that each mode carries, and that of the free path needn't be the product of the other two. These medians follow whichever modes still carry the heat, so more scattering can raise them.", "Branches are counted from the lowest at each wavevector.", "The phonons' mesh has 2,250 wavevectors, and a listed mode's share of the heat is that of all its equivalent wavevectors together. The modes nearest Γ also stand for the longer waves that the mesh misses, so their shares, and those of the lowest frequencies, depend on the mesh. The four-phonon rates are sampled at random, so the lifetime and share of a mode that is scattered mostly that way can be far off.", "Tunnelling between branches is in the conductivity, and is left out of the shares of the heat and of the medians.", "The grains' walls are taken to scatter every phonon. The values by axis within one grain have the bulk crystal's tunnelling.", "An element's sites are numbered in the order in which the structure lists them.", "Wavevectors q are in the reciprocal axes of the conventional cell.", "The values leave out spin–orbit coupling.", "The remaining notes are on the crystal's structure and ground state.", "The gap in r²SCAN is typically 20 to 30% too narrow, by our tests."], "caution": "Some of these results are doubtful; see the notes after them.", "structure": {"cell": {"a": 3.853, "c": 10.197}, "sites": [["Ti", "2a", 0, 0, 0], ["Sn", "2c", 0, 0.5, 0.25], ["O", "4e", 0, 0, 0.1954], ["O", "4f", 0, 0.5, 0.0424]], "relaxed_in": "r²SCAN", "starting_structure": "a calculated one from the Alexandria database"}, "values": {"conductivity_W_per_m_K": 4.4, "conductivity_by_axis_W_per_m_K": {"a": 5.3, "b": 5.3, "c": 2.8}, "isotopically_pure_conductivity_W_per_m_K": 4.5, "conductivity_in_100_nm_grains_W_per_m_K": 3.8, "conductivity_by_axis_within_one_100_nm_grain_W_per_m_K": {"a": 4.6, "b": 4.6, "c": 2.1}, "frequency_below_which_heat_is_carried_in_100_nm_grains_cm-1": {"50%": 104, "90%": 299}, "percent_of_heat_by_the_lowest_three_branches_in_100_nm_grains": 67, "lattice_thermal_diffusivity_mm2_per_s": 1.5, "isochoric_heat_capacity_MJ_per_m3_K": 3.01, "heat_carriers": {"median_free_path_nm": 7.6, "median_speed_km_per_s": 3.3, "median_lifetime_ps": 1.9, "percent_of_heat_capacity_that_carries_half_the_heat": 2.0}, "frequency_below_which_heat_is_carried_cm-1": {"50%": 90, "90%": 280}, "percent_of_heat_by_frequency_cm-1": {"0 to 50": 26, "50 to 100": 30, "100 to 150": 16, "150 to 200": 8, "200 to 250": 7, "250 to 300": 5, "300 to 350": 3, "over 350": 5}, "percent_of_heat_by_branch": {"1": 30, "2": 26, "3": 17, "4": 6, "5": 5, "6": 4, "7 to 18": 13}, "modes_that_carry_the_most_heat": [{"branch": 2, "at": "q = (1/15, 0, 0)", "equivalent_wavevectors": 4, "frequency_cm-1": 17, "speed_km_per_s": 3.0, "lifetime_ps": 100, "percent_of_heat": 4.1}, {"branch": 3, "at": "q = (0, 0, 1/5)", "equivalent_wavevectors": 2, "frequency_cm-1": 44, "speed_km_per_s": 6.7, "lifetime_ps": 25, "percent_of_heat": 3.1}, {"branch": 1, "at": "q = (1/15, 0, 1/5)", "equivalent_wavevectors": 8, "frequency_cm-1": 26, "speed_km_per_s": 2.9, "lifetime_ps": 40, "percent_of_heat": 3.0}, {"branch": 1, "at": "q = (1/15, 0, 0)", "equivalent_wavevectors": 4, "frequency_cm-1": 16, "speed_km_per_s": 3.1, "lifetime_ps": 49, "percent_of_heat": 2.2}, {"branch": 3, "at": "q = (1/15, 0, 1/5)", "equivalent_wavevectors": 8, "frequency_cm-1": 60, "speed_km_per_s": 6.8, "lifetime_ps": 4.8, "percent_of_heat": 1.9}, {"branch": 1, "at": "q = (2/15, 1/15, 0)", "equivalent_wavevectors": 8, "frequency_cm-1": 39, "speed_km_per_s": 3.8, "lifetime_ps": 13, "percent_of_heat": 1.2}, {"branch": 3, "at": "q = (1/15, 1/15, 1/5)", "equivalent_wavevectors": 8, "frequency_cm-1": 70, "speed_km_per_s": 6.5, "lifetime_ps": 3.7, "percent_of_heat": 1.2}, {"branch": 1, "at": "q = (0, 0, 1/5)", "equivalent_wavevectors": 2, "frequency_cm-1": 19, "speed_km_per_s": 2.7, "lifetime_ps": 58, "percent_of_heat": 1.2}], "heat_capacity_weighted_anharmonic_linewidth_percent_of_frequency": 7.1, "cubic_forces_at_classical_thermal_displacements_percent_of_harmonic": 19, "four_phonon_percent_of_heat_carrying_phonons_scattering": 16, "tunnelling_percent_of_conductivity": 16}, "ground_state": {"method": "r²SCAN", "program": "dft", "energy_above_hull_meV_per_atom": 82, "magnetic_order": "none"}, "notes_on_the_results": {"notes": ["The conductivity would be 20% higher without four-phonon scattering, and 3% lower in the relaxation-time approximation.", "Our own correction for the longest sound waves, which phono3py's mesh samples poorly, gives 8% of the conductivity.", "Tunnelling isn't calculated again for the mean values without four-phonon scattering, with one isotope of each element and in grains, but is held at 0.71 W/(m K).", "By the fitted force constants, the lowest optical mode at Γ is 111 cm⁻¹, moving the atoms mostly perpendicular to c, with 74% of its kinetic energy on Ti and 21% on Sn; and the lowest mode of the waves that double the cell, at the zone-boundary point q = (0, 0, 1), is 50 cm⁻¹, moving the atoms mostly perpendicular to c, with 45% of its kinetic energy on Sn, 35% on Ti and 20% on O (11% on O2).", "At 600 K its phonons are strongly damped. Heat then also shifts their frequencies, which is left out, and can change the value by a third or more.", "A separate calculation of its harmonic spectrum, by frozen waves, found no imaginary mode at its own wavevectors.", "The remaining notes are on the crystal's structure and ground state.", "Another structure of this formula, one from the Materials Project in space group Cmmm, lies 56 meV per atom below the crystal."]}, "run_times": {"this_property": ["Drawing of randomly displaced supercells: 1 s on 4 vCPUs (AMD EPYC).", "r²SCAN single point, 160 runs: from 6 s (18 atoms, 16 k-points) to 18 s (30 atoms, 16 k-points) on 4 vCPUs (AMD EPYC), summing to 32 min.", "r²SCAN DFPT permittivity and Born charges with their ground state (6 atoms, 147 k-points, further k-points of its own for the field's response): 14 s on 4 vCPUs (AMD EPYC).", "phono3py and FourPhonon, phonon Boltzmann transport with three-phonon scattering and randomly sampled four-phonon processes, after a fit of force constants to given forces (6 atoms, 2,250 three-phonon q-points): 4.4 min on 16 vCPUs (AMD EPYC).", "Together these used 3.3 vCPU-hours."]}}